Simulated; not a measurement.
{"formula": "KGeON", "space_group": "Pca2_1", "property": "lattice thermal conductivity", "of": {"temperature_K": 600}, "method": {"name": "the phonons' Boltzmann equation with three-phonon, four-phonon and isotope scattering, and wave-like tunnelling between branches, on forces from r²SCAN", "program": "The DFT code, phono3py 4.13 and FourPhonon 1.3, with our own scripts for the force constants", "known_error": "In our test of r²SCAN near 300 K on 7 crystals with such strongly damped phonons, it was typically a factor of 1.4 from the measured value, and mostly too low."}, "notes": ["The crystal is taken as perfectly ordered, and any mixing of its elements on one kind of site, as in a solid solution, would usually lower the conductivity, and greatly if their masses differ widely.", "The conductivity is a mean over directions, for the perfect lattice as it is at 0 K, whether or not that survives to this temperature.", "The force constants were fitted to the forces in 86 randomly displaced supercells, with Born charges found by perturbation theory with r²SCAN.", "The strongest bonds set the cubic forces' share, which says little of a loosely held atom.", "The carriers' medians are weighted by the heat that each mode carries, and that of the free path needn't be the product of the other two. These medians follow whichever modes still carry the heat, so more scattering can raise them.", "The carriers' speed along a direction is only its part that way, and the figures that name no direction are of the mean.", "Branches are counted from the lowest at each wavevector.", "The phonons' mesh has 405 wavevectors, and a listed mode's share of the heat is that of all its equivalent wavevectors together. The modes nearest Γ also stand for the longer waves that the mesh misses, so their shares, and those of the lowest frequencies, depend on the mesh. The four-phonon rates are sampled at random, so the lifetime and share of a mode that is scattered mostly that way can be far off.", "Tunnelling between branches is in the conductivity, and is left out of the shares of the heat and of the medians.", "Wavevectors q are in the reciprocal axes of the conventional cell.", "The remaining notes are on the crystal's structure and ground state.", "The gap in r²SCAN is typically 20 to 30% too narrow, by our tests."], "caution": "Some of these results are doubtful; see the notes after them.", "structure": {"cell": {"a": 5.744, "b": 8.073, "c": 5.23}, "sites": [["K", "4a", 0.0461, 0.1372, 0], ["Ge", "4a", 0.091, 0.5949, 0.0302], ["O", "4a", 0.0295, 0.8044, 0.9964], ["N", "4a", 0.127, 0.5413, 0.3748]], "relaxed_in": "r²SCAN", "starting_structure": "a calculated one from the Materials Project"}, "values": {"conductivity_W_per_m_K": 2.2, "conductivity_by_axis_W_per_m_K": {"a": 2.3, "b": 1.1, "c": 3.2}, "isotopically_pure_conductivity_W_per_m_K": 2.2, "conductivity_in_100_nm_grains_W_per_m_K": 1.8, "conductivity_by_axis_within_one_100_nm_grain_W_per_m_K": {"a": 1.8, "b": 0.92, "c": 2.6}, "frequency_below_which_heat_is_carried_in_100_nm_grains_cm-1": {"50%": 70, "90%": 390}, "percent_of_heat_by_the_lowest_three_branches_in_100_nm_grains": 59, "lattice_thermal_diffusivity_mm2_per_s": 0.87, "isochoric_heat_capacity_MJ_per_m3_K": 2.51, "heat_carriers": {"median_free_path_nm": 14, "median_speed_km_per_s": 3.0, "median_lifetime_ps": 3.7, "percent_of_heat_capacity_that_carries_half_the_heat": 0.57}, "heat_carriers_along_the_best_direction": {"median_speed_km_per_s": 2.7, "median_lifetime_ps": 3.6, "percent_of_heat_capacity_that_carries_half_the_heat": 0.41}, "heat_carriers_along_the_worst_direction": {"median_speed_km_per_s": 1.8, "median_lifetime_ps": 3.6, "percent_of_heat_capacity_that_carries_half_the_heat": 0.22}, "frequency_below_which_heat_is_carried_cm-1": {"50%": 61, "90%": 353}, "percent_of_heat_by_frequency_cm-1": {"0 to 100": 70, "100 to 200": 12, "200 to 300": 4, "300 to 400": 7, "400 to 500": 1, "500 to 600": 0, "600 to 700": 0, "700 to 800": 5, "over 800": 2}, "percent_of_heat_by_branch": {"1": 20, "2": 30, "3": 17, "4": 2, "5": 2, "6": 1, "7 to 48": 28}, "modes_that_carry_the_most_heat": [{"branch": 2, "at": "q = (1/9, 0, 0)", "equivalent_wavevectors": 2, "frequency_cm-1": 25, "speed_km_per_s": 4.0, "lifetime_ps": 62, "percent_of_heat": 7.1}, {"branch": 2, "at": "q = (0, 0, 1/9)", "equivalent_wavevectors": 2, "frequency_cm-1": 26, "speed_km_per_s": 3.6, "lifetime_ps": 37, "percent_of_heat": 4.0}, {"branch": 3, "at": "q = (1/9, 0, 1/9)", "equivalent_wavevectors": 4, "frequency_cm-1": 62, "speed_km_per_s": 6.0, "lifetime_ps": 7.7, "percent_of_heat": 3.9}, {"branch": 3, "at": "q = (0, 0, 1/9)", "equivalent_wavevectors": 2, "frequency_cm-1": 52, "speed_km_per_s": 7.0, "lifetime_ps": 7.8, "percent_of_heat": 3.2}, {"branch": 1, "at": "q = (0, 0, 1/9)", "equivalent_wavevectors": 2, "frequency_cm-1": 20, "speed_km_per_s": 2.9, "lifetime_ps": 41, "percent_of_heat": 3.0}, {"branch": 3, "at": "q = (1/9, 1/5, 1/9)", "equivalent_wavevectors": 8, "frequency_cm-1": 70, "speed_km_per_s": 5.4, "lifetime_ps": 3.6, "percent_of_heat": 2.9}, {"branch": 2, "at": "q = (0, 1/5, 0)", "equivalent_wavevectors": 2, "frequency_cm-1": 21, "speed_km_per_s": 2.3, "lifetime_ps": 42, "percent_of_heat": 2.3}, {"branch": 3, "at": "q = (0, 1/5, 1/9)", "equivalent_wavevectors": 4, "frequency_cm-1": 61, "speed_km_per_s": 5.6, "lifetime_ps": 4.5, "percent_of_heat": 2.3}], "heat_capacity_weighted_anharmonic_linewidth_percent_of_frequency": 4.6, "cubic_forces_at_classical_thermal_displacements_percent_of_harmonic": 23, "four_phonon_percent_of_heat_carrying_phonons_scattering": 18, "tunnelling_percent_of_conductivity": 18}, "ground_state": {"method": "r²SCAN", "program": "dft", "energy_above_hull_meV_per_atom": 0, "magnetic_order": "none"}, "notes_on_the_results": {"notes": ["The conductivity would be 22% higher without four-phonon scattering, and unchanged in the relaxation-time approximation.", "Our own correction for the longest sound waves, which phono3py's mesh samples poorly, gives 13% of the conductivity.", "The grains' walls are taken to scatter every phonon. The conductivity in grains includes 0.41 W/(m K) of tunnelling, which was calculated again with the walls' scattering added to the modes' widths. The values by axis within one grain include tunnelling.", "Tunnelling isn't calculated again for the mean values without four-phonon scattering and with one isotope of each element, but is held at 0.41 W/(m K).", "By the fitted force constants, the lowest optical mode at Γ is 74 cm⁻¹, with 64% of its kinetic energy on K, 20% on Ge and 11% on N; and the lowest mode of the waves that double the cell, at q = (0, 1/2, 0), is 34 cm⁻¹, moving the atoms mostly along a, with 62% of its kinetic energy on Ge, 14% on K, 13% on N and 12% on O. Under 40 cm⁻¹ the fit can be off by tens of cm⁻¹, and can hide a weak instability. A mode can be low because its atoms are heavy, so these shares needn't show which atom is held most loosely.", "At 600 K its phonons are strongly damped. Heat then also shifts their frequencies, which is left out, and can change the value by a third or more.", "A separate calculation of its harmonic spectrum, by frozen waves, found no imaginary mode at its own wavevectors."]}, "run_times": {"this_property": ["Drawing of randomly displaced supercells: 4 s on 4 vCPUs (AMD EPYC).", "r²SCAN single point, 76 runs: from 10 s (48 atoms, 6 k-points) to 94 s (80 atoms, 2×2×2 k-mesh) on 4 vCPUs, summing to 35 min.", "r²SCAN single point, 14 runs: from 9 s (80 atoms, 4 k-points) to 18 s (80 atoms, 6 k-points) on 16 vCPUs, summing to 3.0 min.", "r²SCAN DFPT permittivity and Born charges with their ground state (16 atoms, 36 k-points, further k-points of its own for the field's response): 47 s on 4 vCPUs (Intel Xeon 6975P-C).", "phono3py and FourPhonon, phonon Boltzmann transport with three-phonon scattering and randomly sampled four-phonon processes, after a fit of force constants to given forces (16 atoms, 405 three-phonon q-points): 7.3 min on 16 vCPUs (Intel Xeon).", "Together these used 5.2 vCPU-hours."]}}